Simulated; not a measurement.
{"formula": "TaON", "space_group": "C2/m", "property": "point defect", "of": {"defect": "F on O's site", "site": ["O", "4i", 0.1403, 0, 0.5065]}, "method": {"name": "r²SCAN supercell at one k-point, searched from several starting structures in PBEsol, relaxed in VASP, given its energies by single points in our DFT code, corrected for its size, and set against HSE06's band edges", "program": "VASP 6.6.1 for the supercells' structures, with our DFT code for their energies, our DFT code for the band edges and the permittivity, and pydefect 0.10.1 for the correction", "known_error": "Twenty donors' levels were 0.15 eV from measured ones on average, but the seven deeper than 0.1 eV were 0.4 off and the worst 1.4; formation energies were 0.5 eV off for Schottky and Frenkel pairs, nearly all in halides, and a like calculation of neutral oxygen vacancies was 0.8 eV off. All those tests but the oxygen vacancies' had VASP's energies for the supercells, and not our DFT code's. The cells weren't relaxed again in our DFT code, which would usually change the energies only slightly."}, "notes": ["Charges from +1 to −1 were calculated, in a supercell of 72 atoms whose images lie 9.7 Å apart. There, at one mean-value k-point, away from Γ, VASP relaxed nine defect structures with PBEsol, and then, with r²SCAN, the best at each charge that the defect held. A relaxation stops, often at its first step in the second functional, once it is predicted to gain under 4 meV more in the first or 8 meV in the second, and that gain is counted. One that runs out of steps may have up to 50 meV left. The size correction (after Kumagai and Oba) uses a static permittivity of 31 to 41 by axis. Of two sites it is on the one that is lowest at a charge of +1, by 0.51 eV in PBEsol. Its other charges were started only there, and on another site its levels may differ.", "Only the nearest neighbours are listed, so longer bonds may be left out. In such a compound of Ta, HSE06's gap may be too wide as well as too narrow, and the levels' depths err with it. The edges' error also passes into the formation energies of charged states, and of those with a shallow or localised carrier.", "The remaining notes are on the crystal's structure and ground state.", "A real form can lie above another if it is made at high pressure or temperature. DFT can also misrank two forms, as r²SCAN puts rutile above anatase, and hcp Co above bcc.", "The gap in r²SCAN is typically 20 to 30% too narrow, by our tests."], "caution": "Some of these results are doubtful; see the notes after them.", "values": {"host_band_gap_eV": 3.38, "stable_charges": [1, 0], "further_charges_may_be_stable": true, "transition_levels": [{"charges": "+1/0", "above_valence_band_eV": 3.36, "below_conduction_band_eV": 0.01, "kind": "shallow donor"}], "formation_energy_with_fermi_level_at_valence_band_top_eV": {"+1": -2.48, "0": 0.89}, "formation_energy_with_fermi_level_in_mid_gap_eV": -0.79, "growth_for_these_energies": {"favours_the_defect": "most", "chemical_potentials_from_elements_at_0_K_eV": {"F": -4.06, "O": -3.69}, "in_equilibrium_with": ["N₂ gas at 1000 K and 1 bar", "solid TaN from the Materials Project", "solid TaO₂F from our own calculations"]}}, "structure": {"cell": {"a": 13.063, "b": 3.857, "c": 6.722, "beta": 107.68}, "sites": [["Ta", "4i", 0.1023, 0, 0.2078], ["Ta", "4i", 0.1885, 0, 0.8049], ["O", "4i", 0.1403, 0, 0.5065], ["O", "4i", 0.3649, 0, 0.7892], ["N", "4i", 0.0543, 0, 0.863], ["N", "4i", 0.2586, 0, 0.1476]], "relaxed_in": "r²SCAN", "starting_structure": "a measured one from the Crystallography Open Database"}, "ground_state": {"method": "r²SCAN", "program": "our DFT code", "energy_above_hull_meV_per_atom": 42, "magnetic_order": "none"}, "notes_on_the_results": {"notes": ["Aligned by the mean electrostatic potential, HSE06's valence-band top lies 0.51 eV below r²SCAN's, and its conduction-band bottom 0.24 eV above r²SCAN's, whose gap is 2.63 eV with the supercell's settings. These values leave out spin–orbit coupling, which hardly changes the ground state's gap. Unless it is said below, a deep level stays put while those edges move, so its depth changes by that edge's shift.", "The formation energies and levels are from single points in our DFT code with r²SCAN, at the same k-point, on the structures that VASP relaxed: the perfect cell's and the defect's at a charge of +1. The elements' energies are our DFT code's too, as the chemical potentials are. The structures, the spins, the orbitals that decide which states count and the band masses are VASP's. So are r²SCAN's own gap and band edges above.", "The level (+1/0) is shallow: no deeper state of its electron was found by a search that began in PBEsol, and a hydrogen-like model with a calculated band mass of 1.2 free-electron masses binds it by roughly 0.014 eV.", "At a charge of +1, it has 2 Ta at 2.08 to 2.11 Å, where O had 2 Ta at 1.91 Å.", "At a charge of −1 the extra electrons spread widely from each of the search's usual starting structures that settled in PBEsol, whose conduction band lies too low. So four distorted starting structures were relaxed again at a k-point where that band lies 0.36 eV higher. None gave a settled structure with those electrons localised in the gap. A DX centre isn't ruled out.", "F₂, N₂ and O₂ are taken as no richer than at 1000 K and 1 bar, and all else is at 0 K. With the Fermi level less than 2.48 eV above the valence-band top its energy is below zero, so it would form until it had pushed the Fermi level back.", "The remaining notes are on the crystal's structure and ground state.", "The crystal lies 42 meV per atom above another structure of this formula, a measured one (COD 1525454) in space group P2_1/c."]}, "run_times": {"this_property": ["Our DFT code, r²SCAN single point, 3 runs: from 8 s (12 atoms, 72 k-points) to 79 s (72 atoms, 1 k-point, charged cell) on 4 vCPUs, summing to 1.9 min.", "Our DFT code, HSE06 single point with band energies (12 atoms, 72 k-points, bands at 7 k-points): 78 s on 16 vCPUs (AMD EPYC).", "Our DFT code, r²SCAN single point with band energies (12 atoms, 135 k-points, bands at 4 k-points): 10 s on 4 vCPUs (AMD EPYC).", "Our DFT code, r²SCAN DFPT Γ-point phonons, permittivity and Born charges with their ground state (12 atoms, 96 k-points, further k-points of its own for the field's response): 35 s on 16 vCPUs (AMD EPYC).", "pydefect, finite-size charge corrections, 8 runs: 2 to 3 s each on 4 vCPUs, summing to 23 s.", "Its runs, timed or not, include those on the perfect crystal, and any on an element, but not those behind its hull of competing phases."]}}